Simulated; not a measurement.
{"formula": "Y2Mo3O12", "space_group": "P-42_1m", "property": "point defect", "of": {"defect": "Y on Mo's site", "site": ["Mo", "4e", 0.2069, 0.7069, 0.6444]}, "method": {"name": "r²SCAN supercell at one k-point, searched from several starting structures in PBEsol, corrected for its size, and set against HSE06's band edges", "program": "VASP 6.6.1, with our DFT code for the band edges and the permittivity, and pydefect 0.10.1 for the correction"}, "notes": ["The remaining notes are on the crystal's structure and ground state.", "A real form can lie above another if it is made at high pressure or temperature. DFT can also misrank two forms, as r²SCAN puts rutile above anatase, and hcp Co above bcc.", "In a wide-gap oxide of Ti, V, Nb, Ta, Mo or W, the gap in r²SCAN is typically 0 to 15% below the measured edge of absorption, by our tests."], "caution": "Some of these results are doubtful; see the notes after them.", "values": {"stable_charges": null, "transition_levels": null, "formation_energy_with_fermi_level_at_valence_band_top_eV": null, "formation_energy_with_fermi_level_in_mid_gap_eV": null}, "structure": {"cell": {"a": 7.366, "c": 10.569}, "sites": [["Y", "4e", 0.1865, 0.6865, 0.2615], ["Mo", "2a", 0, 0, 0], ["Mo", "4e", 0.2069, 0.7069, 0.6444], ["O", "4e", 0.1946, 0.6946, 0.4789], ["O", "4e", 0.3734, 0.8734, 0.6904], ["O", "8f", 0.0045, 0.225, 0.704], ["O", "8f", 0.0407, 0.8095, 0.0967]], "relaxed_in": "r²SCAN", "starting_structure": "a calculated one from the Materials Project"}, "ground_state": {"method": "r²SCAN", "program": "our DFT code", "energy_above_hull_meV_per_atom": 8, "magnetic_order": "none"}, "notes_on_the_results": {"notes": ["Charges from +3 to −3 were calculated, in a supercell of 68 atoms whose images lie 10.4 Å apart. There, at one mean-value k-point, away from Γ, VASP relaxed 28 defect structures with PBEsol, and then, with r²SCAN, the best at each charge that the defect held. A relaxation stops, often at its first step in the second functional, once it is predicted to gain under 4 meV more in the first or 8 meV in the second, and that gain is counted. One that runs out of steps may have up to 50 meV left. The size correction (after Kumagai and Oba) uses a static permittivity of 8.0 to 8.3 by axis. Of two sites it is on the one that is lowest at a charge of −3, by 1.39 eV in PBEsol. Its other charges were started only there, and on another site its levels may differ.", "The band edges are HSE06's, by our DFT code, 5.0 eV apart. Aligned by the mean electrostatic potential, HSE06's valence-band top lies 0.70 eV below r²SCAN's, and its conduction-band bottom 0.36 eV above r²SCAN's, whose gap is 3.96 eV with the supercell's settings. Unless it is said below, a deep level stays put while those edges move, so its depth changes by that edge's shift.", "The defect's levels aren't settled, since at a charge of +1 a run didn't finish or didn't settle, and at a charge of −1 the whole cell rearranged. Started from the same rearrangement, the perfect supercell gains nothing that matters in PBEsol, so the rearrangement is the defect's own, and reaches too far for this cell.", "The study goes on without counting those runs of the defect, so none of the numbers below is settled. As the Fermi level rises through the gap, the defect's charge goes from +3 to +2, then 0, then −1, then −3. (+3/+2) lies 0.18 eV above the valence-band top and 4.84 eV below the conduction-band bottom. (+2/0) lies 1.51 eV above the valence-band top and 3.51 eV below the conduction-band bottom. It takes more than one electron at once (negative U), and there the charge +1 lies 0.30 eV higher. (0/−1) lies 2.80 eV above the valence-band top and 2.23 eV below the conduction-band bottom. (−1/−3) lies 3.53 eV above the valence-band top and 1.50 eV below the conduction-band bottom. It takes more than one electron at once (negative U), and there the charge −2 lies 0.31 eV higher.", "At a charge of −3, it has 4 O at 2.08 to 2.20 Å, where Mo had 4 O at 1.75 to 1.80 Å, and lies 0.3 Å off the site, and 2 O atoms have moved 0.7 to 1.0 Å off their sites. At a charge of −1, it has 6 O at 2.10 to 2.42 Å, where Mo had 4 O at 1.75 to 1.80 Å, and lies 2.1 Å off the site, and one O atom has moved 2.9 Å off its site, and two O have formed a bond of 1.52 Å. At a charge of 0, with one unpaired electron and 94% of the atoms' spin on two O, it has 6 O at 2.07 to 2.44 Å, where Mo had 4 O at 1.75 to 1.80 Å, and lies 2.3 Å off the site, and one O atom has moved 2.9 Å off its site, and two O have formed a bond of 1.35 Å. At a charge of +2, with one unpaired electron and 83% of the atoms' spin on two O, it has 2 O at 1.97 to 2.33 Å, where Mo had 4 O at 1.75 to 1.80 Å (of which 3 O are now 2.43 to 2.94 Å away), and lies 2.5 Å off the site, and one O atom has moved 1.7 Å off its site, and two O have formed a bond of 1.31 Å. At a charge of +3, it has 8 O at 2.22 to 2.56 Å, where Mo had 4 O at 1.75 to 1.80 Å, and lies 2.5 Å off the site, and one O atom has moved 2.0 Å towards the defect's site, and two O have formed a bond of 1.47 Å.", "Formation energy, not settled: 5.44 eV with the Fermi level in mid-gap (2.24 eV at the valence-band top and 0.22 eV at the conduction-band bottom), under the conditions of growth that favour the defect most, with chemical potentials, counted from the elements at 0 K, of −8.45 eV for Y and −5.39 eV for Mo, in equilibrium with O₂ gas at 1000 K and 1 bar and solid Y₂MoO₆ from the Materials Project. Under the conditions that favour it least, it costs 2.08 eV more.", "At a charge of −1 the defect can capture a hole from the valence-band top, which frees 2.80 eV. Its luminescence isn't settled, since its levels aren't, so these numbers are only for information. The atoms then move, by 4.3 amu^½ Å in mass-weighted distance, and give 1.29 eV to phonons, so the emission peaks at 1.50 eV. Of that relaxation, 0.31 eV is the correction for the cell's size, mostly for the ions' polarisation beyond it. The motion and its forces are only those within the cell. By the forces that set off that motion, the phonons' mean energy is 50 meV, and so the Huang–Rhys factor is 26. That makes the band 0.60 eV wide at half its height in the cold, and 0.69 eV at 300 K. The two states' parabolas cross 0.44 eV up, which is the classical barrier to capture without light. Any error in HSE06's gap passes into these energies.", "At a charge of +3, +1 and −1 at least one starting structure didn't settle, or rearranged the whole cell, and is left out. That near the valence-band top, and at so high a charge, (+3/+2) may not lie in the gap at all, given the error of the correction for the cell's size.", "At a charge of −1, 0, +2 and +3 it has moved so far that it is really an interstitial beside a vacancy. This Y has no valence electron left to give once the defect's charge is −3, so at −1 and +3 the further holes are on the host's atoms. Only the nearest neighbours are listed, so longer bonds may be left out.", "The remaining notes are on the crystal's structure and ground state.", "The crystal lies 8 meV per atom above another structure of this formula, one built by analogy with a form of Sm₂Mo₃O₁₂, in space group C2/c."], "on_the_method": {"known_error": "This sort of defect wasn't checked systematically, but donors' levels deeper than 0.1 eV were 0.4 eV from measured ones on average, and anion vacancies' 0.6 eV; formation energies were 0.5 eV off for Schottky and Frenkel pairs, nearly all in halides, and a like calculation of neutral oxygen vacancies was 0.8 eV off."}}, "run_times": {"this_property": ["Our DFT code, r²SCAN single point (34 atoms, 3×3×3 k-mesh): 24 s on 4 vCPUs (Intel Xeon).", "Our DFT code, HSE06 single point with band energies (34 atoms, 8 k-points, bands at 1 k-point): 2.3 min on 16 vCPUs (Intel Xeon).", "Our DFT code, r²SCAN single point with band energies (34 atoms, 32 k-points, bands at 4 k-points): 42 s on 4 vCPUs (Intel Xeon).", "Our DFT code, r²SCAN DFPT Γ-point phonons, permittivity and Born charges with their ground state (34 atoms, 3×3×3 k-mesh, further k-points of its own for the field's response): 1.7 min on 16 vCPUs (AMD EPYC).", "pydefect, finite-size charge corrections, 29 runs: 2 to 4 s each on 4 vCPUs, summing to 77 s.", "Its runs, timed or not, include those on the perfect crystal, and any on an element, but not those behind its hull of competing phases."]}}